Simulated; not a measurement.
{"formula": "K3CeTm3S8", "space_group": "R-3m", "property": "relaxed structure and formation energy", "method": {"name": "r²SCAN+rVV10", "program": "our DFT code", "known_error": "On compounds with a large volume per atom in our tests, it missed measured formation enthalpies by 0.06 eV per atom and volumes by 1.7% on average. Its competing phases and elements may have used any of our builds. Put on one zero, their energies agreed within 0.13 meV per atom in nine of ten, but about one magnetic run in fifty ended in another state."}, "notes": ["A learned potential took the relaxation's first steps, and DFT finished it. No distortion of lower symmetry was looked for, except any that an order of spins or orbitals brings, so the crystal may be unstable against one.", "The hull is built from a list of measured and predicted phases of these elements, in the same method. Most of those were relaxed by a learned potential and then loosely by DFT, which in a few left the potential's cell as it was.", "A label such as S1 counts that element's sites, in the structure's order.", "The formation energy is relative to bcc K, fcc Ce, hcp Tm (taken without spin, though weak 5d moments would lower that metal by about 25 meV per atom in r²SCAN with 4f frozen) and orthorhombic S₈.", "Our list of phases has no other structure of this formula, so none was compared.", "Tm is calculated as trivalent, with its 4f electrons held in the core, so their moment and levels are left out. Its PAW file is pslibrary's, regenerated with an added f projector that was set by agreement with VASP.", "Holding 4f in the core leaves false steps in formation energy from one lanthanide to the next. The energy above the hull mostly cancels these steps. r²SCAN leaves the 4f electron of trivalent Ce at the Fermi level, which can make an insulator a metal. A partly filled 4f shell has several states in r²SCAN, and a calculation can end in one that is up to 0.1 eV per atom above the lowest. A frozen 4f shell overstates the lanthanides' contraction. In our r²SCAN tests against measured cells, insulators' volumes were typically 2% too large with Pr or Nd and 1 to 2% too small with Dy to Tm, against 0.5% too large with Y, La or Lu. Tm's empty 4f level may really lie below the conduction band, and narrow the gap.", "The gap in r²SCAN+rVV10 is typically 20 to 30% too narrow, by our tests."], "caution": "Some of these results are doubtful; see the notes after them.", "values": {"formation_energy_eV_per_atom": -2.153, "energy_above_hull_meV_per_atom": 31, "band_gap_eV": 1.45, "gap_is_direct": true, "least_direct_gap_eV": 1.45, "density_g_per_cm3": 4.26, "volume_Å3_per_atom": 26.54, "magnetic_order_without_the_4f_moments_of_Tm": "none", "dimensions_of_bonding": 3, "is_polar": false, "nearest_neighbours_Å": {"Tm–S": 2.7, "Ce–S": 2.73, "K–S": 3.17}, "neighbours": {"K": "6 S (2 at 3.17 and 4 at 3.18 Å) [KS₆ octahedron, angles 77 to 103°]", "Ce": "6 S at 2.73 Å [CeS₆ octahedron, angles 86 to 94°]", "Tm": "6 S (4 at 2.70 and 2 at 2.71 Å) [TmS₆ octahedron, angles 86 to 94°]", "S1": "3 Tm at 2.71 Å and 3 K at 3.17 Å", "S2": "2 Tm at 2.70 Å, 1 Ce at 2.73 Å and 2 K at 3.18 Å"}, "shortest_distances_of_other_pairs_Å": {"K–K": 3.96, "Ce–Tm": 3.96, "Tm–Tm": 3.96}, "lowest_mixture_of_other_formulas": [{"formula": "KTmS2", "space_group": "R-3m", "share_of_atoms": 0.758, "formation_energy_eV_per_atom": -2.209}, {"formula": "Ce3S5", "space_group": "Pnma", "share_of_atoms": 0.112, "formation_energy_eV_per_atom": -2.321, "structure_is_by_analogy": true}, {"formula": "KCe2S6", "space_group": "Immm", "share_of_atoms": 0.095, "formation_energy_eV_per_atom": -1.72, "structure_is_by_analogy": true}, {"formula": "CeTm3S6", "space_group": "P2_1/m", "share_of_atoms": 0.035, "formation_energy_eV_per_atom": -2.444, "structure_is_from": "the Materials Project"}], "energy_above_that_mixture_meV_per_atom": 31}, "structure": {"cell": {"a": 7.919, "c": 21.996}, "sites": [["K", "9d", 0.5, 0, 0.5], ["Ce", "3a", 0, 0, 0], ["Tm", "9e", 0.5, 0, 0], ["S", "6c", 0, 0, 0.2668], ["S", "18h", 0.1654, 0.8346, 0.6004]], "relaxed_in": "r²SCAN+rVV10", "before_relaxation": {"source": "a calculated one from the Alexandria database", "space_group": "R-3m", "cell": {"a": 7.988, "c": 22.399}, "sites": [["K", "9d", 0.5, 0, 0.5], ["Ce", "3a", 0, 0, 0], ["Tm", "9e", 0.5, 0, 0], ["S", "6c", 0, 0, 0.2675], ["S", "18h", 0.1658, 0.8342, 0.6016]]}}, "notes_on_the_results": {"notes": ["Through its 6 S, Ce shares edges with 6 Tm. Through its 6 S, Tm shares edges with 2 Ce and 4 Tm. That count leaves out K.", "No moments survive from a start with parallel spins.", "The band gap is direct, at Γ. The conduction bands are as low at the zone-boundary point k = (0, 0.5, 1), to within 0.01 eV. Here k is in the reciprocal axes of the conventional cell.", "Its Ce comes out tetravalent, with no moment, which is doubtful in a compound without N, O, F or Cl: in our tests Ce was trivalent in all 30 such compounds that had a gap and a measured structure, though most of their formulas ask for that. So the real crystal, if it exists, may have moments on Ce, and then a narrower gap or none, whatever the method's usual error."]}, "run_times": {"relaxation_and_ground_state": ["The learned potential PET-OMat, first guess at the structure, which DFT may not use (15 atoms): 11 s on 4 vCPUs (AMD EPYC).", "Our DFT code, r²SCAN+rVV10 single point, 2 runs (15 atoms): 20 s (100 k-points) and 21 s (25 k-points, spin-polarised) on 4 vCPUs (Intel Xeon).", "Our DFT code, r²SCAN+rVV10 relaxation (15 atoms, 25 k-points, 5 steps): 18 s on 4 vCPUs (Intel Xeon).", "Our DFT code, r²SCAN+rVV10 single point with band energies (15 atoms, 3×3×3 k-mesh, bands at 39 k-points): 9 s on 16 vCPUs (Intel Xeon).", "Our DFT code, r²SCAN+rVV10 single point with band energies (15 atoms, 3×3×3 k-mesh, bands at 21 k-points): 22 s on 4 vCPUs (Intel Xeon).", "Together these used 8.5 vCPU-minutes."]}}